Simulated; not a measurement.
{"material": "amorphous Hf₅₆Ta₃₄Ba₁₀ oxide", "family": "amorphous high-κ oxides", "design": {"base": "Hf", "second": "Ta", "second_percent": 34, "third": "Ba", "third_percent": 10, "fourth": null, "fourth_percent": 0, "nitrogen": 0}, "nominal_atomic_percent": {"Ba": 3.26, "Hf": 18.24, "O": 67.43, "Ta": 11.07}, "method": "One cell of this glass, which learned potentials quenched from the melt and DFT then relaxed. One cell's values scatter about the glass's. Springs kept the hot anions from pairing. So fast a quench leaves more disorder than a real glass has, and the composition may really crystallise or unmix. VASP then calculated the cells in r²SCAN+rVV10 at one k-point, without spin. A cell counts as relaxed if no force is over 0.15 eV/Å. A learned potential proposes how the ions follow a strain or a field, and directions in which it slides are pinned. That can leave one cell's modulus a fifth too high. The moduli are Voigt's averages, an upper bound. Neighbours are counted within 1.32 times the cation's usual distance to its three nearest anions, and their means are over the cations. The mean bond length averages each kind of bond's median. The formation energy is from the elements' crystals and molecules, whose runs had their own cutoff and k-meshes, with no correction. The electrons' responses are plain r²SCAN's. The spectrum is of independent electrons on a finer mesh, with the empty bands raised by HSE06's shift. Tauc's line is fitted where α is 30,000 to 200,000 per cm, and no gap is given where it ends well below the cells' lowest transitions. The index is at 633 nm, from ε∞ in a finite field, with that spectrum's dispersion.", "check_against_measurements": {"summary": "Against measurements on dense films and bulk glasses of oxides and oxynitrides, this method's mean error, and its root-mean-square error in a change, were: density 1% low and 5% (45 cases); Young's modulus 18% low and 21% (29 cases); index 1% high and 3% (34 cases); dielectric constant κ 3% low and 37% (76 cases); Tauc gap 13% low and 23% (31 cases, and 1 with no value). Over amorphous materials of all sorts, they were 1% high and 2% for 50 bond lengths, and 1% high and 13% for 53 coordination numbers. No formation energy or thermal conductivity was compared.", "properties": {"density": {"bar": "met", "least_change_taken_as_resolved": "12%"}, "Young's modulus": {"bar": "missed, with an error in a change of 21% (23% among films), against a bar of 11% and 64% for predicting no change", "least_change_taken_as_resolved": "26%"}, "refractive index": {"bar": "missed, with an error in a change of 4.1% among films, against a bar of 3.5% and 19% for predicting no change", "least_change_taken_as_resolved": "7%"}, "dielectric constant κ": {"bar": "missed, with an error in a change of 37% (45% among films), against a bar of 15% and 90% for predicting no change", "least_change_taken_as_resolved": "57%"}, "Tauc gap": {"bar": "missed, with an error in a change of 23%, against a bar of 9% and 39% for predicting no change", "least_change_taken_as_resolved": "26%"}, "mean bond length": {"bar": "missed, with an error in a change of 2.7% among films, against a bar of 2% and 22% for predicting no change", "least_change_taken_as_resolved": "4%"}, "mean coordination number": {"bar": "missed, with an error in a change of 13% (15% among films), against a bar of 10% and 69% for predicting no change", "least_change_taken_as_resolved": "17%"}}}, "atoms_in_the_cell": {"Ba": 3, "Hf": 18, "O": 69, "Ta": 12}, "density_g_per_cm3": 8.422, "youngs_modulus_gpa": 139.767, "mean_coordination": 6.364, "mean_bond_length_angstrom": 2.158, "formation_energy_ev_per_atom": -3.452, "bulk_modulus_gpa": 120.106, "shear_modulus_gpa": 53.507, "failures": [], "structure_from_the_learned_potential": {"cubic_cell_side_angstrom": 11.101, "positions_angstrom": {"Ba": [[9.487, 8.82, 0.602], [1.084, 2.082, 0.344], [6.148, 2.94, 3.741]], "Hf": [[4.343, 6.023, 3.196], [7.69, 10.277, 8.607], [7.774, 10.626, 3.862], [6.289, 8.079, 5.898], [4.267, 0.544, 0.834], [7.278, 2.983, 8.494], [0.196, 3.335, 7.775], [5.109, 7.837, 10.826], [10.414, 7.339, 8.411], [2.568, 9.038, 6.811], [8.734, 1.768, 6.141], [1.497, 8.661, 3.16], [5.429, 0.266, 6.288], [7.376, 6.772, 9.238], [5.615, 4.208, 0.124], [8.076, 5.307, 6.488], [2.892, 3.539, 5.536], [3.326, 0.354, 3.922]], "O": [[7.915, 0.24, 10.382], [4.399, 0.939, 7.908], [1.055, 8.612, 1.201], [3.143, 7.424, 10.781], [6.876, 8.709, 9.839], [5.406, 3.32, 9.259], [7.608, 3.186, 10.45], [0.917, 4.276, 9.451], [0.761, 7.186, 9.942], [5.49, 7.477, 4.038], [9.273, 2.916, 7.866], [10.825, 1.922, 6.113], [5.149, 0.091, 2.72], [2.898, 5.776, 8.488], [2.754, 9.229, 8.809], [0.207, 1.486, 8.891], [2.844, 5.835, 5.878], [7.511, 4.975, 8.416], [6.966, 1.085, 7.783], [4.976, 7.451, 1.688], [1.233, 7.421, 7.522], [7.349, 3.412, 6.339], [1.406, 5.026, 0.877], [0.101, 6.279, 4.211], [7.101, 0.883, 5.193], [4.304, 7.855, 6.588], [7.267, 9.241, 2.412], [8.135, 8.84, 4.97], [7.729, 3.481, 1.827], [1.992, 1.744, 4.837], [0.904, 10.347, 6.993], [10.39, 7.809, 6.191], [3.402, 1.808, 10.325], [5.25, 6.782, 8.791], [6.368, 6.109, 10.945], [3.707, 4.688, 10.713], [11.041, 1.936, 2.924], [4.302, 4.47, 4.418], [10.253, 5.557, 7.288], [7.964, 0.847, 2.319], [5.137, 4.718, 1.964], [4.285, 3.968, 7.091], [2.197, 2.664, 7.546], [5.144, 9.692, 0.677], [6.081, 5.971, 6.224], [10.292, 4.707, 2.335], [6.34, 9.694, 7.219], [1.266, 10.604, 3.868], [9.635, 2.122, 0.789], [1.881, 4.01, 3.565], [9.513, 9.224, 8.697], [7.893, 7.313, 7.299], [3.593, 10.436, 5.825], [5.877, 9.835, 4.644], [0.317, 10.062, 10.02], [0.974, 4.326, 6.112], [9.21, 6.837, 9.939], [2.731, 10.48, 0.155], [9.209, 0.15, 7.456], [8.483, 6.09, 4.647], [1.723, 8.071, 5.142], [3.396, 9.408, 3.11], [2.409, 6.699, 2.858], [8.929, 2.896, 4.345], [10.385, 8.583, 3.177], [5.784, 1.992, 0.708], [4.443, 1.659, 5.108], [9.569, 0.175, 4.659], [2.985, 1.286, 2.135]], "Ta": [[0.972, 6.317, 6.006], [3.773, 2.471, 8.617], [1.898, 9.011, 10.525], [5.368, 9.125, 2.69], [0.239, 1.003, 4.486], [7.766, 1.655, 0.544], [10.88, 10.867, 8.332], [9.401, 3.1, 2.541], [1.03, 5.29, 2.689], [9.543, 7.65, 4.586], [2.09, 5.63, 10.191], [4.363, 5.959, 7.283]]}}, "structure_relaxed_by_dft": {"cubic_cell_side_angstrom": 11.081, "positions_angstrom": {"Ba": [[9.437, 8.797, 0.588], [1.08, 2.097, 0.351], [6.125, 2.913, 3.715]], "Hf": [[4.34, 6.007, 3.195], [7.68, 10.251, 8.588], [7.754, 10.612, 3.856], [6.288, 8.068, 5.886], [4.255, 0.54, 0.84], [7.242, 2.975, 8.47], [0.186, 3.335, 7.755], [5.107, 7.817, 10.801], [10.387, 7.325, 8.382], [2.565, 9.029, 6.806], [8.706, 1.766, 6.127], [1.498, 8.635, 3.158], [5.417, 0.275, 6.291], [7.363, 6.75, 9.216], [5.623, 4.191, 0.136], [8.069, 5.27, 6.465], [2.908, 3.512, 5.52], [3.307, 0.349, 3.922]], "O": [[7.908, 0.232, 10.359], [4.399, 0.939, 7.92], [1.037, 8.588, 1.203], [3.132, 7.417, 10.772], [6.886, 8.691, 9.831], [5.395, 3.307, 9.254], [7.612, 3.173, 10.418], [0.926, 4.272, 9.426], [0.762, 7.182, 9.919], [5.486, 7.464, 4.031], [9.243, 2.935, 7.827], [10.801, 1.922, 6.111], [5.141, 0.09, 2.728], [2.901, 5.783, 8.47], [2.759, 9.213, 8.8], [0.186, 1.501, 8.885], [2.856, 5.834, 5.859], [7.488, 4.958, 8.386], [6.958, 1.072, 7.756], [4.969, 7.423, 1.685], [1.231, 7.408, 7.512], [7.301, 3.391, 6.322], [1.417, 5.018, 0.876], [0.106, 6.269, 4.199], [7.075, 0.881, 5.184], [4.3, 7.853, 6.579], [7.263, 9.227, 2.403], [8.117, 8.838, 4.985], [7.706, 3.5, 1.801], [1.98, 1.743, 4.814], [0.912, 10.359, 6.945], [10.373, 7.8, 6.179], [3.398, 1.806, 10.333], [5.242, 6.795, 8.78], [6.364, 6.086, 10.923], [3.717, 4.688, 10.689], [10.995, 1.907, 2.921], [4.33, 4.474, 4.443], [10.24, 5.537, 7.258], [7.962, 0.889, 2.338], [5.115, 4.693, 1.963], [4.275, 3.954, 7.101], [2.187, 2.636, 7.514], [5.13, 9.675, 0.675], [6.083, 5.965, 6.215], [10.278, 4.698, 2.333], [6.323, 9.674, 7.205], [1.266, 10.57, 3.861], [9.618, 2.123, 0.778], [1.922, 3.998, 3.558], [9.498, 9.207, 8.663], [7.903, 7.29, 7.286], [3.593, 10.417, 5.812], [5.861, 9.811, 4.633], [0.306, 10.041, 9.986], [0.994, 4.319, 6.102], [9.206, 6.804, 9.908], [2.704, 10.468, 0.178], [9.189, 0.149, 7.439], [8.457, 6.077, 4.627], [1.728, 8.059, 5.141], [3.388, 9.387, 3.1], [2.408, 6.684, 2.869], [8.911, 2.913, 4.351], [10.358, 8.577, 3.171], [5.777, 1.984, 0.708], [4.417, 1.674, 5.119], [9.538, 0.166, 4.66], [2.976, 1.29, 2.141]], "Ta": [[0.973, 6.304, 5.991], [3.751, 2.475, 8.615], [1.881, 8.994, 10.512], [5.357, 9.1, 2.691], [0.236, 0.985, 4.492], [7.754, 1.652, 0.535], [10.865, 10.86, 8.302], [9.373, 3.095, 2.537], [1.036, 5.27, 2.688], [9.515, 7.642, 4.574], [2.093, 5.635, 10.174], [4.358, 5.955, 7.256]]}}, "run_times": ["melt and quench on the learned potential PET-MAD-S 1.6 (with VASP's single points, to correct its pressure), 6 runs (97 to 102 atoms): 7,218 to 10,060 s each on 4 vCPUs (AMD EPYC, Intel Xeon).", "r²SCAN+rVV10 relaxation in VASP, 6 runs (97 to 102 atoms): 334 to 3,930 s each on 16 vCPUs (AMD EPYC, Intel Xeon).", "r²SCAN response to a field in VASP, 4 runs (97 to 102 atoms): 1,608 to 2,796 s each on 16 vCPUs (AMD EPYC).", "r²SCAN+rVV10 force constants in VASP, 4 runs (97 to 102 atoms): 677 to 1,007 s each on 16 vCPUs (AMD EPYC).", "r²SCAN+rVV10 elastic constants in VASP, 6 runs (97 to 102 atoms): 1,097 to 1,574 s each on 16 vCPUs (AMD EPYC, Intel Xeon).", "HSE06 levels in VASP, 4 runs (97 to 102 atoms): 214 to 366 s each on 16 vCPUs (AMD EPYC, Intel Xeon).", "r²SCAN optical spectrum in VASP, 4 runs (97 to 102 atoms): 642 to 1,405 s each on 16 vCPUs (AMD EPYC, Intel Xeon)."]}